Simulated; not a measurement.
{"material": "amorphous SiO₂/largely crystalline HfO₂ with an oxide layer of 50% Ca and 50% Mg, at 10.9×10¹⁴ cations/cm²", "family": "thinner and thicker dipole layers between amorphous silica and largely crystalline hafnia", "design": {"dopant": "Ca", "codopant": "Mg", "share": 50, "cations": 12}, "added_cations_1e14_per_cm2": {"Ca": 5.44, "Mg": 5.44}, "method": "Learned potentials made this structure. NEP89 quenched the two films, and PET-MAD relaxed them, and then, with every mass set to 25 u, melted the middle of the stack at 5000 K, held it at 3200 K for 4.5 ps, cooled it to 1400 K in 9 ps and then to 100 K, and relaxed it. r²SCAN at 500 eV (PAW, Γ point, dipole correction) then relaxed it for up to 12 steps, towards 0.12 eV/Å. Atoms tagged 0 stayed where the potentials put them, and those tagged 2 moved as one body. The undoped stacks' and crystalline oxides' values were calculated beforehand in the DFT code, with the same PAW files. A threshold shift is the vacuum step of a blank, which is the same stack with a layer of HfO₂, less this stack's. The blank's layer has as many cations as this one. What HSE06 adds to the blank is taken from a blank with eight. No cell was tested for whether bonds still join the silica to the hafnia.", "check_against_measurements": "At this dose the method failed its check. With La, Al and Y, mean shifts from the blank were 0.37 V off, where predicting no shift gives 0.29, though the three came out in the measured order. From the stack with no layer, which wasn't the check's zero, they were 0.20 V off. The measured values were interpolated or scaled from other doses, and the other elements and quantities are unchecked at this one. No measured shift was compared for Ca. Measured with Mg alone, in other stacks: −0.2 V (Ritzenthaler et al., ICICDT 2015) and −0.5 V (Sato et al., VLSI Symposium 2008), both at unknown doses.", "limits": "There is no silicon channel, gate metal or fixed charge, and the layer was put at the interface by hand. The potentials have no explicit long-range electrostatics. PET-MAD's energies favour large dipoles more than r²SCAN's do, so it probably exaggerates differences between layers. The slab's free faces can set its gap. The melt's height is fixed by an assumed volume for each oxide, which the added thickness mostly repeats.", "note": "This is one small glass. Its step scatters from glass to glass by 0.6 to 1.2 V, depending on the layer, so only the mean of many is a prediction. A state's shares are as the DFT code divides it among the atoms, and another division would give other shares.", "zero_of_the_shifts": "The blank only adds HfO₂ to HfO₂, which should shift nothing, yet its vacuum step lies 0.41 ± 0.05 V from that of the stack with no layer, for an unknown cause. So the zero of these shifts is unsure by about that much, and those from the blank were mostly more negative than the measured ones.", "threshold_shift_of_all_cells_V": {"mean": -1.0, "standard_error": 0.08, "cells": 127, "mean_from_the_stack_with_no_layer": -0.579}, "r2SCAN": {"vacuum_step_hafnia_less_silica_eV": -0.278, "slab_gap_eV": 4.012, "highest_filled_state_shares": {"O": 0.94, "Si": 0.0, "Hf": 0.05, "Ca": 0.0, "Mg": 0.01}, "lowest_empty_state_shares": {"O": 0.62, "Si": 0.09, "Hf": 0.11, "Ca": 0.13, "Mg": 0.06}, "threshold_shift_V": -1.273, "largest_force_left_eV_per_angstrom": 0.092, "dopants": {"Ca": {"effective_coordination_number": 4.26, "oxygen_bond_angstrom": 2.324, "share_of_its_oxygens_on_Si": 0.38, "share_of_its_oxygens_on_Hf": 0.69}, "Mg": {"effective_coordination_number": 4.29, "oxygen_bond_angstrom": 2.007, "share_of_its_oxygens_on_Si": 0.3, "share_of_its_oxygens_on_Hf": 0.78}}, "Si_O_Si_bridges": 42, "oxygens_on_one_Si": 12, "O_O_bonds": 0}, "structure_from_the_learned_potentials": {"cell_angstrom": [10.5, 10.5, 29.0], "elements": "O Si Si O O O Si O O O O Si O Si Si O Si Si O O O Si Si O O O O O O O O O Si O O O Si Si O O O Si O O O O Si O Si O Si O O O O Si O O Si Si O O Si Si O O Si O Si O O O Hf O O Hf O O Hf O O O Hf Hf Hf O O Hf O O Hf O O Hf O O O Hf O O O O O O Hf Hf O O O O O O O O O O O Hf Hf O O O O O O Hf Hf O O Hf O O Hf Hf Hf O O O O Hf O Hf Hf Hf O Ca O O Mg Mg O Ca O Ca Ca O Mg Mg Mg Ca O O Mg O O O Ca O", "tags": "110111100111101011111011101101111001010000000011000001100111110010010000122122112221122122111222111111122111211212221221112122122211222221111221111111111111111111111111", "positions_angstrom": [[1.462, 4.766, 11.703], [1.895, 8.272, 9.258], [0.545, 3.571, 8.702], [1.366, 9.973, 12.031], [9.922, 4.008, 9.912], [7.248, 0.494, 13.339], [4.641, 2.092, 11.362], [4.433, 6.752, 5.116], [5.133, 9.379, 5.611], [8.648, 9.124, 10.375], [4.854, 5.482, 9.373], [8.486, 3.793, 10.693], [6.848, 4.641, 14.363], [8.955, 9.348, 6.752], [3.913, 9.699, 10.993], [5.259, 4.156, 5.171], [9.568, 7.755, 10.588], [9.038, 2.116, 17.279], [8.516, 4.716, 12.058], [3.505, 3.275, 11.401], [8.293, 2.29, 11.32], [8.358, 6.497, 8.006], [8.291, 4.408, 13.686], [5.212, 1.891, 9.837], [6.063, 7.232, 13.439], [4.256, 7.725, 7.553], [7.211, 4.183, 9.749], [8.629, 2.792, 13.845], [6.817, 6.023, 7.929], [2.864, 9.444, 9.775], [9.738, 0.707, 12.829], [4.12, 8.462, 11.947], [5.919, 0.55, 9.277], [9.848, 2.943, 7.728], [9.446, 10.3, 7.966], [9.486, 5.28, 14.333], [4.066, 5.213, 5.55], [1.902, 3.343, 11.175], [5.896, 3.523, 7.582], [5.955, 1.586, 5.656], [10.474, 4.151, 5.439], [6.244, 3.152, 6.036], [1.408, 8.662, 7.789], [2.59, 8.597, 5.548], [10.284, 9.016, 5.826], [8.441, 7.936, 7.326], [8.325, 1.563, 12.794], [10.209, 0.734, 10.222], [6.064, 0.06, 6.27], [7.864, 3.404, 5.849], [1.165, 8.214, 6.256], [2.559, 4.74, 5.102], [1.379, 4.453, 7.605], [7.524, 0.697, 9.363], [1.698, 2.919, 9.597], [1.242, 4.994, 6.053], [0.971, 6.608, 6.085], [2.648, 6.79, 9.299], [0.436, 0.678, 11.691], [8.972, 10.489, 9.494], [5.453, 9.818, 10.253], [5.72, 2.592, 12.389], [9.262, 3.897, 6.514], [3.867, 6.323, 8.342], [0.574, 8.046, 10.113], [5.434, 0.229, 7.77], [4.122, 8.143, 5.955], [8.894, 6.665, 9.542], [6.134, 4.733, 8.643], [9.126, 5.378, 7.156], [7.634, 10.082, 6.113], [3.843, 5.244, 7.148], [5.909, 3.151, 17.005], [5.567, 7.647, 22.082], [5.566, 10.37, 21.888], [0.599, 10.286, 17.052], [9.067, 7.646, 22.08], [7.319, 5.16, 23.843], [2.321, 5.286, 19.755], [3.995, 4.143, 19.481], [9.069, 10.37, 21.888], [0.316, 2.72, 23.893], [9.067, 3.867, 23.47], [5.458, 5.508, 19.073], [5.668, 6.378, 15.082], [3.816, 5.161, 23.843], [9.065, 2.396, 22.08], [2.405, 6.116, 15.374], [3.816, 7.969, 23.895], [7.316, 2.719, 23.898], [9.08, 0.061, 19.854], [0.316, 1.026, 20.323], [1.632, 4.208, 15.652], [9.068, 9.116, 23.472], [0.317, 7.968, 23.894], [0.318, 10.411, 23.845], [0.527, 6.382, 20.051], [2.144, 10.268, 19.769], [1.811, 6.687, 13.552], [3.862, 0.679, 11.696], [7.424, 7.011, 16.067], [6.944, 6.564, 20.197], [7.629, 2.123, 16.514], [0.316, 5.161, 23.843], [2.068, 3.866, 23.469], [0.525, 4.171, 17.34], [1.907, 8.859, 17.673], [3.966, 9.299, 19.518], [7.317, 10.409, 23.845], [0.194, 9.172, 19.419], [9.31, 3.27, 18.34], [9.069, 5.12, 21.885], [6.659, 3.91, 19.037], [2.068, 10.369, 21.888], [5.568, 5.121, 21.887], [5.568, 2.396, 22.082], [5.692, 7.65, 18.202], [5.568, 3.867, 23.47], [7.316, 6.532, 22.369], [9.494, 8.576, 17.121], [6.342, 9.813, 16.318], [1.942, 0.892, 18.082], [2.068, 2.395, 22.08], [9.63, 7.386, 12.133], [3.817, 2.72, 23.896], [3.817, 1.28, 22.371], [7.418, 8.567, 17.318], [7.318, 7.968, 23.897], [2.066, 5.12, 21.886], [2.067, 9.116, 23.47], [7.451, 1.259, 20.28], [3.965, 6.611, 20.208], [0.316, 6.531, 22.369], [5.568, 9.117, 23.472], [0.316, 1.28, 22.37], [2.066, 7.647, 22.078], [3.817, 10.41, 23.846], [4.905, 1.959, 18.1], [1.149, 2.152, 12.03], [0.492, 7.422, 18.16], [1.499, 3.615, 18.947], [7.316, 1.281, 22.371], [3.816, 6.532, 22.369], [5.677, 8.469, 20.054], [3.57, 1.268, 20.321], [0.846, 8.736, 13.752], [10.353, 2.348, 16.343], [0.737, 7.19, 15.866], [9.339, 6.584, 15.832], [0.17, 5.805, 12.732], [3.979, 7.356, 15.74], [4.125, 9.096, 17.142], [4.117, 5.188, 14.234], [8.682, 4.944, 19.633], [0.922, 2.2, 14.454], [5.241, 2.325, 15.343], [5.188, 3.581, 13.905], [5.714, 2.253, 19.904], [6.563, 0.884, 15.178], [3.586, 6.256, 12.213], [9.26, 0.599, 17.84], [1.043, 0.02, 15.21], [3.107, 2.416, 18.807], [7.455, 9.213, 19.345], [9.767, 5.762, 17.618], [5.345, 5.093, 17.035], [6.556, 8.925, 12.272], [1.988, 5.944, 17.827]]}, "structure_after_r2SCAN": {"cell_angstrom": [10.5, 10.5, 29.0], "elements": "O Si Si O O O Si O O O O Si O Si Si O Si Si O O O Si Si O O O O O O O O O Si O O O Si Si O O O Si O O O O Si O Si O Si O O O O Si O O Si Si O O Si Si O O Si O Si O O O Hf O O Hf O O Hf O O O Hf Hf Hf O O Hf O O Hf O O Hf O O O Hf O O O O O O Hf Hf O O O O O O O O O O O Hf Hf O O O O O O Hf Hf O O Hf O O Hf Hf Hf O O O O Hf O Hf Hf Hf O Ca O O Mg Mg O Ca O Ca Ca O Mg Mg Mg Ca O O Mg O O O Ca O", "tags": "110111100111101011111011101101111001010000000011000001100111110010010000122122112221122122111222111111122111211212221221112122122211222221111221111111111111111111111111", "positions_angstrom": [[1.455, 4.766, 11.656], [1.896, 8.271, 9.257], [0.545, 3.571, 8.702], [1.388, 9.976, 11.992], [9.92, 4.021, 9.894], [7.263, 0.465, 13.276], [4.646, 2.112, 11.327], [4.433, 6.752, 5.116], [5.133, 9.379, 5.611], [8.664, 9.124, 10.366], [4.856, 5.485, 9.366], [8.486, 3.792, 10.673], [6.835, 4.628, 14.32], [8.955, 9.348, 6.752], [3.89, 9.732, 10.987], [5.259, 4.156, 5.171], [9.571, 7.751, 10.586], [9.035, 2.064, 17.205], [8.483, 4.718, 12.026], [3.52, 3.3, 11.365], [8.312, 2.281, 11.279], [8.358, 6.497, 8.006], [8.278, 4.393, 13.647], [5.209, 1.902, 9.804], [5.967, 7.158, 13.356], [4.256, 7.725, 7.553], [7.209, 4.179, 9.737], [8.614, 2.781, 13.802], [6.817, 6.023, 7.929], [2.869, 9.448, 9.752], [9.757, 0.716, 12.797], [4.102, 8.512, 11.96], [5.919, 0.552, 9.276], [9.848, 2.943, 7.728], [9.446, 10.3, 7.966], [9.478, 5.252, 14.296], [4.066, 5.213, 5.55], [1.914, 3.346, 11.151], [5.896, 3.523, 7.582], [5.955, 1.586, 5.656], [10.474, 4.151, 5.439], [6.244, 3.152, 6.036], [1.408, 8.662, 7.789], [2.59, 8.597, 5.548], [10.284, 9.016, 5.826], [8.441, 7.936, 7.326], [8.333, 1.552, 12.751], [10.225, 0.734, 10.198], [6.064, 0.06, 6.27], [7.864, 3.404, 5.849], [1.165, 8.214, 6.256], [2.559, 4.74, 5.102], [1.379, 4.453, 7.605], [7.524, 0.689, 9.354], [1.697, 2.901, 9.579], [1.242, 4.994, 6.053], [0.971, 6.608, 6.085], [2.647, 6.792, 9.288], [0.453, 0.68, 11.665], [8.975, 10.49, 9.491], [5.439, 9.833, 10.255], [5.744, 2.588, 12.342], [9.262, 3.897, 6.514], [3.867, 6.323, 8.342], [0.578, 8.033, 10.108], [5.434, 0.229, 7.77], [4.122, 8.143, 5.955], [8.893, 6.668, 9.539], [6.134, 4.733, 8.643], [9.126, 5.378, 7.156], [7.634, 10.082, 6.113], [3.843, 5.244, 7.148], [5.891, 3.084, 16.947], [5.572, 7.55, 22.004], [5.571, 10.273, 21.81], [0.592, 10.251, 16.983], [9.071, 7.549, 22.002], [7.323, 5.063, 23.765], [2.323, 5.228, 19.674], [3.994, 4.085, 19.373], [9.074, 10.273, 21.811], [0.321, 2.623, 23.815], [9.071, 3.77, 23.392], [5.468, 5.446, 18.988], [5.657, 6.346, 15.053], [3.82, 5.064, 23.765], [9.07, 2.299, 22.002], [2.403, 6.081, 15.343], [3.821, 7.872, 23.817], [7.321, 2.622, 23.82], [9.074, -0.013, 19.783], [0.315, 0.957, 20.239], [1.61, 4.169, 15.576], [9.073, 9.02, 23.394], [0.322, 7.872, 23.817], [0.322, 10.314, 23.768], [0.531, 6.314, 19.975], [2.136, 10.216, 19.702], [1.846, 6.676, 13.506], [3.837, 0.719, 11.662], [7.412, 6.996, 15.989], [6.948, 6.477, 20.114], [7.624, 2.086, 16.443], [0.32, 5.064, 23.765], [2.072, 3.77, 23.392], [0.511, 4.129, 17.267], [1.891, 8.803, 17.576], [3.958, 9.237, 19.446], [7.321, 10.312, 23.767], [0.195, 9.113, 19.34], [9.303, 3.228, 18.251], [9.073, 5.023, 21.808], [6.65, 3.836, 18.936], [2.072, 10.272, 21.81], [5.572, 5.024, 21.809], [5.572, 2.299, 22.005], [5.694, 7.604, 18.122], [5.572, 3.77, 23.392], [7.321, 6.435, 22.292], [9.477, 8.532, 17.06], [6.334, 9.768, 16.235], [1.953, 0.833, 18.0], [2.072, 2.298, 22.002], [9.643, 7.383, 12.13], [3.822, 2.623, 23.818], [3.821, 1.183, 22.293], [7.4, 8.536, 17.256], [7.322, 7.871, 23.819], [2.071, 5.023, 21.809], [2.072, 9.019, 23.393], [7.456, 1.193, 20.2], [3.974, 6.544, 20.122], [0.321, 6.434, 22.291], [5.572, 9.02, 23.394], [0.32, 1.184, 22.292], [2.071, 7.55, 22.001], [3.821, 10.314, 23.768], [4.903, 1.866, 18.022], [1.173, 2.148, 12.002], [0.482, 7.382, 18.088], [1.501, 3.568, 18.861], [7.321, 1.184, 22.294], [3.821, 6.435, 22.291], [5.659, 8.395, 19.991], [3.564, 1.201, 20.241], [0.878, 8.709, 13.712], [10.354, 2.282, 16.276], [0.721, 7.168, 15.779], [9.324, 6.572, 15.774], [0.194, 5.8, 12.728], [3.972, 7.332, 15.702], [4.108, 9.084, 17.089], [4.093, 5.144, 14.214], [8.688, 4.882, 19.568], [0.937, 2.154, 14.406], [5.225, 2.274, 15.27], [5.184, 3.56, 13.865], [5.719, 2.172, 19.825], [6.557, 0.847, 15.109], [3.648, 6.285, 12.238], [9.244, 0.548, 17.77], [1.043, -0.022, 15.145], [3.102, 2.351, 18.729], [7.436, 9.154, 19.281], [9.756, 5.722, 17.541], [5.347, 5.037, 16.949], [6.498, 8.894, 12.272], [1.976, 5.89, 17.736]]}, "run_times": ["melt and quench of 2 cells with the learned potential PET-MAD, 64 runs (168 atoms): 3,122 to 6,261 s each on 4 vCPUs (AMD EPYC, Intel Xeon).", "r²SCAN relaxation, 127 runs (168 atoms): 114 to 1,164 s each on 16 vCPUs (AMD EPYC, Intel Xeon).", "HSE06 single point, 4 runs (168 atoms): 612 to 856 s each on 16 vCPUs (AMD EPYC, Intel Xeon)."]}